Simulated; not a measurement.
{"property": "XPS core-level shifts at a defect", "host": "α-Al₂O₃", "formula": "Al2O3", "space_group": "R-3c", "defect": "C on a site of O next to Ca on a site of Al", "symbol": "C_O–Ca_Al(+1)", "charge": 1, "series": ["Core-level shifts of C in α-Al₂O₃", "Core-level shifts of Ca in α-Al₂O₃", "Core-level shifts of the host's atoms around a guest on a site of O next to Ca on a site of Al in α-Al₂O₃"], "method": "Every value is calculated by DFT, and not measured, in the plane-wave PAW program VASP 6.6.1. The cell has 190 sites, on a lattice from r²SCAN in our DFT code, with one mean-value k-point, a cutoff of 410 eV and the PAW files Al_GW, C, Ca_sv and O. The start is the lowest state of this charge in an earlier search of many sites, shapes and spins, in r²SCAN and HSE06. Its relaxation is in the meta-GGA r²SCAN, as a closed shell. That state's bonds, charges and core levels are used to choose at most three atoms, within 5.5 Å of the defect. On that structure, r²SCAN, the screened hybrid HSE06 and the GGA PBEsol give each one's binding energy as the difference of two total energies (ΔSCF), without and with a whole core hole. Its electron leaves the cell, the valence electrons relax, and the atoms and the other core electrons are held. The hole has no spin, and there is no spin–orbit coupling. Such an energy holds a constant of the PAW file, so only its shift is given, from a reference in the same supercell. Our own code aligns each cell with the perfect one by its far atoms' core levels, and takes out the potential of a charged defect's images, as Kumagai and Oba's point charges (Phys. Rev. B 89, 195205) in the crystal's calculated static permittivity. Bader charges are from critic2, with the smooth valence density summed in the whole density's basins, so they can differ from all-electron ones. The warm-ups start from neutral atoms' density, which in a charged cell draws a harmless warning from VASP's mixer (BRMIX).", "definitions": "A positive shift is to a higher binding energy. It's that between two peaks of one sample, with one Fermi level, in the limit of few defects. A defect that moves the Fermi level also moves all the peaks together, which isn't counted. A charged defect's own potential is counted, with no screening by free carriers or by a nearby defect of the other sign. The initial-state part is from the Kohn–Sham core level in the ground state, and the screening part is the rest, which is negative where the electrons screen the hole better than at the reference. The final state is the one that an SCF with a closed shell reached, and there are no satellites, widths or intensities. Few atoms lie beside a dilute defect, so a shift doesn't show that its peak could be seen. A small v is a vacancy.", "lab_check": "This method missed its lab check, whose mark was a mean miss of 25%. On 36 shifts of a host's atom with one or two known bonds changed, r²SCAN's mean miss was 0.63 eV, or 56% of the measured shifts' mean size (59% in HSE06 and 52% in PBEsol). Of the 34 that were measured at 0.3 eV or more, it gave 33 the right sign and 1 almost no shift, but it gave the smaller shift of Si–H in silicon the wrong sign. All are lines of O, C, Si, Ge or As, so no metal's line was checked, and none was measured at a lone defect in a bulk crystal. They are of the same bond at a surface, at an interface or in a film, where its strain, screening and charge differ. Our shift was too large in 13 of the 14 where our defect was charged (mostly O–H), and too small in 15 of the 22 where it was neutral. On 6 shifts between two forms of a guest, mostly in heavily doped or implanted samples, r²SCAN's mean miss was 2.55 eV (89%), with every sign right. Most of that miss is from two shifts in SiO₂ between forms of opposite charge, which it made about 2.5 times too large.", "known_error": "In our tests in r²SCAN, a cell about twice as large moved 35 shifts at 16 charged defects by a mean 0.02 eV (1.5% of their mean size) and at most 0.08, and 12 shifts at 6 neutral ones by a mean 0.04 eV (6%) and at most 0.15, at a deep defect in silicon. A cutoff of 600 eV with harder PAW files for the light elements moved 20 shifts by a mean 0.01 eV (0.7%). Like atoms' core levels in the perfect cells differ by up to 0.04 eV, and mostly by under 0.01, so a shift of under 0.1 eV means little. Searching 61 defects again, with three times the random moves, found a lower state at 7 of their 183 stable charges (4%).", "notes": ["In our tests on a few gas molecules, the frozen core of this PAW file for Al put two Al 2p shifts a mean 0.15 eV (12%) off all-electron ΔSCF's in PySCF."], "lines": [{"line": "C 1s", "atom": "C1", "which": "the defect's own C", "neighbours_in_r²SCAN": "2 O at 1.51 to 1.56 Å, 2 Al at 1.92 to 1.93 Å and 1 Ca at 2.46 Å", "Bader_charge_in_r²SCAN_e": -0.52, "against": "the line of C_Al(+1) in the same crystal", "note": "With the hole in the reference the lowest empty level lies only 0.16 eV in r²SCAN and 0.14 eV in PBEsol above the highest filled one, at this k-point. So some charge may have fallen towards that hole, or another final state may lie close by, and this shift is less sure.", "shift_eV": {"r²SCAN": -5.97, "HSE06": -6.21, "PBEsol": -5.38}, "agreement_between_methods": "The three methods agree on the sign. They span 0.83 eV, or 14% of their mean size.", "parts_in_r²SCAN_eV": {"initial_state": -5.71, "screening": -0.26}, "alignment_and_images_included_in_r²SCAN_eV": 0.06, "reference_sites_in_r²SCAN": [{"neighbours": "3 O at 1.30 Å", "Bader_charge_e": 2.31}]}, {"line": "Ca 2p", "atom": "Ca2", "which": "the defect's own Ca", "neighbours_in_r²SCAN": "5 O at 2.11 to 2.54 Å and 1 C at 2.46 Å", "Bader_charge_in_r²SCAN_e": 1.51, "against": "the line of Ca_Al(-1) in the same crystal", "shift_eV": {"r²SCAN": 1.78, "HSE06": 1.82, "PBEsol": 1.65}, "agreement_between_methods": "The three methods agree on the sign. They span 0.17 eV, or 10% of their mean size.", "parts_in_r²SCAN_eV": {"initial_state": 2.01, "screening": -0.23}, "alignment_and_images_included_in_r²SCAN_eV": 0.68, "reference_sites_in_r²SCAN": [{"neighbours": "6 O at 2.08 to 2.29 Å", "Bader_charge_e": 1.49}]}, {"line": "Al 2p", "atom": "Al6", "which": "the Al whose bonds the defect changes most, or one of several such, which is on or near a site of its own, 1.9 Å from the nearest part of the defect", "neighbours_in_r²SCAN": "3 O at 1.72 to 1.75 Å and 1 C at 1.93 Å", "Bader_charge_in_r²SCAN_e": 2.44, "against": "the line of Al in the perfect crystal", "shift_eV": {"r²SCAN": -0.41, "HSE06": -0.37, "PBEsol": -0.33}, "agreement_between_methods": "The three methods agree on the sign. They span 0.08 eV, or 22% of their mean size.", "parts_in_r²SCAN_eV": {"initial_state": -0.29, "screening": -0.12}, "alignment_and_images_included_in_r²SCAN_eV": 0.35, "reference_sites_in_r²SCAN": [{"neighbours": "6 O at 1.86 to 1.97 Å", "Bader_charge_e": 2.51}]}], "structure_in_r²SCAN": {"shape": "One C lies between the sites, with 2 O at 1.51 to 1.56 Å, 2 Al at 1.92 to 1.93 Å and 1 Ca at 2.46 Å. One Ca lies 0.50 Å from a 6-fold site of Al, with 5 O at 2.11 to 2.54 Å and 1 C at 2.46 Å. A 4-fold site of O is empty, 1.41 Å from the C and 1.41 Å from the Ca. Those two atoms are 2.46 Å apart.", "largest_force_eV_per_Å": 0.03, "triplet_above_the_closed_shell_at_this_structure_and_k_point_eV": 3.73, "nearest_and_most_shifted_atoms": {"columns": "atom, x, y and z (Å from the defect's middle), Bader charge (e), and initial-state shift (eV; Al 2p, C 1s, Ca 2p and O 1s) from its own site in the perfect crystal, or for one of the defect's own atoms from its reference", "rows": ["C1 -0.247 -1.222 -0.119 -0.52 -5.71", "Ca2 -0.177 1.201 0.296 +1.51 +2.01", "O3 0.388 -2.588 -0.151 -1.38 +1.56", "O4 -1.797 -1.307 -0.224 -1.35 +1.49", "Al5 -0.264 -1.206 -2.037 +2.44 +0.16", "Al6 -0.289 -1.234 1.809 +2.44 -0.29", "O7 -2.182 1.609 -0.234 -1.62 -0.43", "Al8 2.304 0.123 -1.177 +2.47 +0.87", "O9 0.743 3.060 -0.201 -1.62 -0.53", "O10 1.229 1.492 2.070 -1.64 -0.25", "O11 -1.108 0.230 2.174 -1.64 +0.03", "O12 -1.065 2.803 2.055 -1.64 -0.56", "O13 1.298 1.340 -2.229 -1.68 +0.95", "O14 1.451 -1.134 -2.426 -1.69 +1.03", "O15 1.435 -1.357 2.077 -1.68 +0.77", "O16 -1.251 0.202 -2.385 -1.68 +0.94", "O17 -1.045 -2.742 -2.408 -1.67 +0.79"]}, "references": {"C_Al(+1)": "One C lies 0.86 Å from a 6-fold site of Al, with 3 O at 1.30 Å.", "Ca_Al(-1)": "One Ca lies on a 6-fold site of Al, with 6 O at 2.08 to 2.29 Å."}, "primitive_cell_Å": ["-4.7596 0.0000 0.0000", "2.3798 -4.1219 0.0000", "-2.3798 1.3740 4.3321"], "supercell_matrix": [[-2, -3, -1], [0, 2, -1], [3, 0, -1]], "nearest_image_Å": 12.7}, "run_times": ["r²SCAN relaxation in VASP, with core levels and a triplet's single point, 3 runs (190 atoms): 694 to 769 s each on 16 vCPUs (AMD EPYC, Intel Xeon).", "r²SCAN relaxation of the perfect cell in VASP, with core levels and Bader charges (190 atoms): 284 s on 16 vCPUs (AMD EPYC).", "r²SCAN single point in VASP, and its Bader charges in critic2, 4 runs (190 atoms): 166 to 264 s each on 16 vCPUs (AMD EPYC, Intel Xeon).", "r²SCAN single points without a core hole and with each, in VASP, from a semilocal warm-up, 5 runs (190 atoms): 305 to 833 s each on 16 vCPUs (AMD EPYC).", "HSE06 single point without a core hole, in VASP, from a semilocal warm-up, 4 runs (190 atoms): 979 to 1,161 s each on 16 vCPUs (AMD EPYC, Intel Xeon).", "HSE06 single point with a core hole, in VASP, from a semilocal warm-up, 7 runs (190 atoms): 978 to 1,573 s each on 16 vCPUs (AMD EPYC, Intel Xeon).", "PBEsol single points without a core hole and with each, in VASP, from a semilocal warm-up, 5 runs (190 atoms): 150 to 526 s each on 16 vCPUs (AMD EPYC).", "PBEsol single point without a core hole, in VASP, from a semilocal warm-up (190 atoms): 63 s on 16 vCPUs (Intel Xeon)."]}